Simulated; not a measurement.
{"formula": "La2NiCu3Ga4", "space_group": "P-4m2", "property": "Bader charges", "method": {"name": "r²SCAN, with Bader's analysis of the density", "program": "our DFT code", "known_error": "In our tests on over 100 crystals, our DFT code's and VASP's mean charges of an element differed by 0.01 e in the median, and by about 0.3 e at most, in perchlorates, where our DFT code's match a calculation with all the electrons."}, "notes": ["Sites are numbered by element in the order of the structure's list, and are given only where an element's atoms differ by 0.05 e or more.", "A Bader charge is not an oxidation state: in a salt it's usually smaller, and in an alloy it also counts how the atoms share the space.", "Our own script averages the atoms' charges, and gives any maximum of the density on a bond between two like atoms of a non-metal or metalloid to those atoms.", "Electrons between the atoms, as in an electride, count as an atom's unless the density has a maximum there."], "structure": {"cell": {"a": 4.268, "c": 9.937}, "sites": [["La", "2g", 0, 0.5, 0.2449], ["Ni", "1a", 0, 0, 0], ["Cu", "1b", 0.5, 0.5, 0], ["Cu", "2g", 0, 0.5, 0.6314], ["Ga", "1c", 0.5, 0.5, 0.5], ["Ga", "1d", 0, 0, 0.5], ["Ga", "2g", 0, 0.5, 0.8818]], "relaxed_in": "r²SCAN", "starting_structure": "a calculated one from the Alexandria database"}, "values": {"mean_charges_e": {"La": 1.54, "Ni": -0.54, "Cu": -0.55, "Ga": -0.22}, "charges_of_unlike_sites_e": {"Cu1": -0.43, "Cu2": -0.62, "Ga1": -0.17, "Ga2": -0.18, "Ga3": -0.26}, "mean_basin_volumes_Å3": {"La": 21.7, "Ni": 16.2, "Cu": 16.7, "Ga": 17.8}}, "ground_state": {"method": "r²SCAN", "program": "our DFT code", "energy_above_hull_meV_per_atom": 28, "magnetic_order": "none"}, "run_times": {"this_property": ["Our DFT code, r²SCAN single point with Bader charges (10 atoms, 486 k-points): 65 s on 4 vCPUs (AMD EPYC)."]}}